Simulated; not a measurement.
{"formula": "Cs2TlTiBr6", "space_group": "P-1", "property": "band gap", "method": {"name": "HSE06, without phonons or spin–orbit coupling, but for the values that name the coupling", "program": "dft", "known_error": "In our tests on 44 magnetic insulators of 3d metals, HSE06 missed the measured gap, mostly an edge of absorption, by 0.7 eV on average, and was usually too wide."}, "notes": ["The least direct gap is taken within one spin.", "Excitations within a partly filled d shell can absorb light far below this gap.", "That is with the moments along c, and is only an estimate, since a magnet's band edges may be other states in the two methods.", "Coordinates of k are in the reciprocal axes of the conventional cell.", "The remaining notes are on the crystal's structure and ground state.", "r²SCAN+U+rVV10 can choose the wrong magnetic order, or give one to a crystal that really has none.", "A U can give moments to a compound with one d electron that really has none, as it does the metal SrVO₃, and VO₂, whose ions really pair.", "With a U, an order of the d orbitals can distort a crystal far more than it really does."], "caution": "The crystal's structure or ground state is in some doubt; see the notes after the results.", "values": {"band_gap_eV": 2.54, "gap_type": "indirect", "valence_top_at": "zone-boundary point k = (0, 0.5, 0.5)", "conduction_bottom_at": "zone-boundary point k = (0, 0, 0.5)", "least_direct_gap_eV": 2.61, "least_direct_gap_at": "zone-boundary point k = (0, 0, 0.5)", "band_gap_with_spin_orbit_eV": 2.52, "sizes_of_the_largest_moments_within_atomic_spheres_μB": {"Ti": 0.87}}, "structure": {"cell": {"a": 7.775, "b": 7.833, "c": 7.921, "alpha": 63.24, "beta": 62.91, "gamma": 62.86}, "sites": [["Cs", "2i", 0.2475, 0.2527, 0.247], ["Tl", "1a", 0, 0, 0], ["Ti", "1h", 0.5, 0.5, 0.5], ["Br", "2i", 0.2235, 0.7215, 0.3241], ["Br", "2i", 0.2789, 0.6699, 0.7825], ["Br", "2i", 0.3259, 0.223, 0.7027]], "relaxed_in": "r²SCAN+U+rVV10 (U = 1.4 eV on Ti)", "starting_structure": "a calculated one from the Alexandria database"}, "ground_state": {"method": "r²SCAN+U+rVV10", "program": "dft", "energy_above_hull_meV_per_atom": 28, "band_gap_eV": 1.62, "band_gap_with_spin_orbit_eV": 1.6, "magnetic_order": "ferromagnetic", "kind_of_order_is_decided_in_this_method": false}, "notes_on_the_results": {"notes": ["Both edges belong to the majority spin.", "The gap with spin–orbit coupling is HSE06's, less the 0.02 eV that the coupling takes from the gap in r²SCAN+U+rVV10 on this structure.", "The remaining notes are on the crystal's structure and ground state.", "The crystal's relaxation moved far from the starting structure.", "The crystal's relaxation began in space group Fm-3m with 10 atoms in the primitive cell, and didn't keep that symmetry.", "The magnetic order is undecided, since the lowest states are too close to rank with confidence. The spins lie 7.8 Å or more apart and hardly couple, so they would be paramagnetic at all but the lowest temperatures.", "The gap depends on the order: in r²SCAN+U+rVV10 and on the same k-points, another state, with opposed spins and no net moment, has a gap that is 0.11 eV wider."]}, "run_times": {"this_property": ["HSE06 single point with band energies (10 atoms, 3×3×3 k-mesh, bands at 8 k-points, spin-polarised): 64 s on 16 vCPUs (Intel Xeon)."]}}